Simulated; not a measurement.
{"formula": "Zr2ZnGa2", "space_group": "Fdd2", "property": "optical response and colour of a metal", "method": {"name": "r²SCAN", "program": "dft", "known_error": "In our tests on 21 metals, its reflectance near 633 nm missed the measured one by 4 percentage points in the median, but by 19 to 28 in copper, TiN and AuAl₂, and in an earlier test by 38 in VN."}, "notes": ["The spectrum is that of independent particles, without local fields or spin–orbit coupling. The free electrons' damping isn't calculated, but taken as 0.1 eV. The transitions between bands are smeared by 0.1 eV, and their lifetimes, which would smooth peaks and dips, are left out.", "A reflectance is a flat surface's at normal incidence, and the colour is that of its mirror reflection in daylight. They and ε are means over polarisations. The film is free-standing and has that mean ε, and the sunlight is AM1.5G. The sphere is far smaller than the wavelength, and a value for a range is a mean over photon energy.", "The lowest plasmon is taken as the first energy at which ε₁ rises through zero with an ε₂ under 2, or under 5 if that zero is sharp. The strongest peak of energy loss can lie far higher. Over 8 eV ε₁ often grazes zero, so the plasmon can be many eV wide, and another zero could have counted. Its energy hasn't been tested against measurement."], "values": {"unscreened_plasma_energy_of_free_electrons_eV": 3.49, "least_unscreened_plasma_energy_over_polarisations_eV": 2.89, "polarisation_of_plasmon_and_onset": "along c", "lowest_plasmon_eV": 15.78, "interband_onset_eV": null, "reflectance_percent": {"450 nm": 45, "550 nm": 47, "633 nm": 49, "650 nm": 50}, "permittivity_at_633_nm": {"ε1": 2.4, "ε2": 17}, "interband_ε2": {"0.5 eV": 43, "0.75 eV": 26, "1 eV": 32, "1.25 eV": 28, "1.5 eV": 22, "2 eV": 17, "3 eV": 13, "5 eV": 13}, "colour_CIELAB": {"L*": 74, "a*": 1, "b*": 2, "C*": 3}, "sunlight_absorbed_by_an_opaque_piece_percent": 47, "daylight_through_a_10_nm_film_percent": 28, "width_of_hyperbolic_range_eV": 0.0, "absorption_of_a_small_sphere_in_water_um2_per_um3": {"400 to 700 nm": 15, "700 to 1350 nm": 5.6}, "mean_interband_ε2_from_800_to_2500_nm": 29}, "structure": {"cell": {"a": 9.479, "b": 13.804, "c": 5.461}, "sites": [["Zr", "16b", 0.0781, 0.1986, 0], ["Zn", "8a", 0, 0, 0.1626], ["Ga", "16b", 0.0732, 0.1195, 0.505]], "relaxed_in": "r²SCAN", "starting_structure": "a calculated one, made by putting other elements into a structure from the Materials Project or the Crystallography Open Database and relaxing it with the learned potential PET-OMat"}, "ground_state": {"method": "r²SCAN", "program": "dft", "energy_above_hull_meV_per_atom": 33, "magnetic_order": "none"}, "notes_on_the_results": {"notes": ["The free electrons' plasma energy is 3.49 eV (3.5 along a, 2.9 along b and 4.0 along c). The plasmon is given for light polarised along c, where the crystal conducts best. That polarisation's ε₁ first rises through zero at 0.85 eV, but with an ε₂ of 29 that is too damped to count as a plasmon. The lowest zero that is sharp, or has little loss, is the plasmon at 15.78 eV.", "Up to 8 eV, the mean ε₂ of the transitions between bands has a local peak of 14 at 5.2 eV. For light polarised along c, the ε₂ of the transitions between bands is already over 1 at 0.3 eV, the lowest energy that is looked at, so no onset is given. A clear window, in which it stays under 1 just above the plasmon, is looked for only where the plasmon lies under 5 eV.", "At 633 nm, depending on the polarisation, it reflects 50% along a, 48% along b and 49% along c, a contrast of 3 points by the unrounded values.", "The absorption of a small sphere of it in water has no strong, clear peak between 0.5 and 5 eV, but rises to 35 μm² per μm³ by 5 eV. The sphere's plasmon needs ε₁ near −3.5 and a small ε₂.", "From 1.07 eV to 1.63 eV, ε₁ is negative for one polarisation and positive for another, and that is the widest of several such stretches. But to count as hyperbolic it has to be larger in size than ε₂ in both, and no such range is 0.05 eV wide. Within that stretch it comes nearest at 1.39 eV, where ε is −0.73 + 28i along a, 2.8 + 28i along b and −2.5 + 23i along c.", "The remaining notes are on the crystal's structure and ground state.", "Another structure of this formula, one from Alexandria in space group C2/m, lies 11 meV per atom below the crystal."]}, "run_times": {"this_property": ["r²SCAN single point with independent-particle optics (10 atoms, 384 k-points, 192-point k-mesh for the optics, 137 bands, k·p interpolation between the k-points): 3.3 min on 4 vCPUs (Intel Xeon)."]}}